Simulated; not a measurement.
{"series": "A molecule breaks one of a surface atom's bonds (the etchant: MeOH; the proton's relay: none; the atom's end groups: Cl; the atom's bonds to the solid: 3; the kind of bond: an end group's)", "what_changes": "the surface and its site", "about": "These values are gathered from the members' own records, and the series may have further members that aren't given here. A pair of members is compared in the methods that have both. The methods disagree on it if two put it in opposite orders, each by more than any stated margin, and it's otherwise too close to tell if one is within that margin. Signs are counted likewise. A percentage is null where the mean size is within the margin. Agreement between methods doesn't show that they're right.", "quantities": [{"quantity": "the barrier from the lowest earlier minimum on the surface to the saddle, in eV", "methods_and_checks": ["Plane-wave PAW DFT on slabs in VASP 6.6.1, with no zero-point terms. A learned potential proposed the structures, r²SCAN+rVV10 converged them, and any other method is a single point on those. Where 17 saddles from the same search were set against experiments, mostly for small molecules on silicon and metals, r²SCAN+rVV10's energy from the gas was off by 0.38 eV on average (70% of their mean size), and too low in 16. Against seven measured activation energies of eliminations from silanes, halodisilanes and germanes in the gas, r²SCAN+rVV10 with zero-point terms was off by 0.18 eV on average (8%), and missed our mark on the changes between like reactions (0.28 eV off, or about 100% of their mean size). On those molecules ωB97M-V (7%) and CCSD(T) (5%) met our marks. The highest step of one atom's removal didn't predict the measured activation energies of eight whole etches of Si and SiO₂, and missed our mark. Three of those, all by halogens or their atoms, had a stage for which no path to a stable product was found, and the other five were off by 0.8 eV on average (about 80%). These checks, and any counts of repeated searches, are from calculations in our DFT code, another code. The quickest 26 of 28 steps that were searched afresh in both codes had the same sort of outcome, though in one a search found only a part of the path. Their r²SCAN+rVV10 barriers and other energies differed by a mean 0.018 eV (under 2%), and by at most 0.05 eV but for two reaction energies (0.13 and 0.28 eV), whose searches probably found different products. The other 2 weren't compared. RPBE has no dispersion term, so can put a state that dispersion binds, as it does a large adsorbed molecule, far too high. The methods' agreement is therefore also counted without it. A value “on a cluster” is a hybrid's on the slab, corrected to the named method on a cluster that is cut from it, and so isn't independent of that hybrid's."], "members": [{"member": "Ge(100)-(2×1), with one Cl on each dimer atom; site 1; (*Ge)₂(*GeCl)GeCl; bond to Cl", "note": "Its own record lists a doubt. Its saddle is very loose, or another motion's.", "r²SCAN+rVV10": 0.7, "CCSD(T) on a cluster": 0.66, "HSE06-D3(BJ)": 0.7, "rev-vdW-DF2": 0.69, "RPBE": 0.72, "ωB97M-V on a cluster": 0.73}, {"member": "Ge(111), with one Cl on each top Ge atom; site 1; (*Ge)₃GeCl; bond to Cl", "r²SCAN+rVV10": 1.11, "CCSD(T) on a cluster": 1.28, "HSE06-D3(BJ)": 1.23, "rev-vdW-DF2": 0.99, "RPBE": 1.89, "ωB97M-V on a cluster": 1.2}, {"member": "Si(100)-(2×1), with one Cl on each dimer atom; site 1; (*Si)₂(*SiCl)SiCl; bond to Cl", "r²SCAN+rVV10": 0.58, "CCSD(T) on a cluster": 0.66, "HSE06-D3(BJ)": 0.64, "rev-vdW-DF2": 0.51, "RPBE": 1.37, "ωB97M-V on a cluster": 0.57}, {"member": "Si(111), with one Cl on each top Si atom; site 1; (*Si)₃SiCl; bond to Cl", "r²SCAN+rVV10": 1.7, "CCSD(T) on a cluster": 1.8, "HSE06-D3(BJ)": 1.76, "rev-vdW-DF2": 1.57, "RPBE": 2.51, "ωB97M-V on a cluster": 1.71}], "agreement": {"margin": 0.03, "all methods but CCSD(T) on a cluster and RPBE and ωB97M-V on a cluster": {"on_each_member's_sign": {"agree": 4, "disagree": 0}, "on_each_pair's_order": {"agree": 6, "disagree": 0}}, "all methods": {"on_each_member's_sign": {"agree": 4, "disagree": 0}, "on_each_pair's_order": {"agree": 5, "disagree": 1}}, "HSE06-D3(BJ) against r²SCAN+rVV10": {"on_each_member's_sign": {"agree": 4, "disagree": 0}, "on_each_pair's_order": {"agree": 6, "disagree": 0}, "mean_difference": 0.06, "mean_absolute_difference_as_percent_of_the_mean_size": 5.9, "mean_absolute_difference_in_changes_between_members_as_percent_of_their_mean_size": 9.5}, "rev-vdW-DF2 against r²SCAN+rVV10": {"on_each_member's_sign": {"agree": 4, "disagree": 0}, "on_each_pair's_order": {"agree": 6, "disagree": 0}, "mean_difference": -0.0825, "mean_absolute_difference_as_percent_of_the_mean_size": 8.1, "mean_absolute_difference_in_changes_between_members_as_percent_of_their_mean_size": 10.9}, "CCSD(T) on a cluster against r²SCAN+rVV10": {"on_each_member's_sign": {"agree": 4, "disagree": 0}, "on_each_pair's_order": {"agree": 5, "disagree": 0, "too_close_to_tell": 1}, "mean_difference": 0.0775, "mean_absolute_difference_as_percent_of_the_mean_size": 9.5, "mean_absolute_difference_in_changes_between_members_as_percent_of_their_mean_size": 17.2}, "RPBE against r²SCAN+rVV10": {"on_each_member's_sign": {"agree": 4, "disagree": 0}, "on_each_pair's_order": {"agree": 5, "disagree": 1}, "mean_difference": 0.6, "mean_absolute_difference_as_percent_of_the_mean_size": 58.7, "mean_absolute_difference_in_changes_between_members_as_percent_of_their_mean_size": 63.1}, "ωB97M-V on a cluster against r²SCAN+rVV10": {"on_each_member's_sign": {"agree": 4, "disagree": 0}, "on_each_pair's_order": {"agree": 6, "disagree": 0}, "mean_difference": 0.03, "mean_absolute_difference_as_percent_of_the_mean_size": 3.4, "mean_absolute_difference_in_changes_between_members_as_percent_of_their_mean_size": 8.5}}}, {"quantity": "the largest rise on the whole way from the reactants to the products, any desorption included, in eV", "methods_and_checks": ["Plane-wave PAW DFT on slabs in VASP 6.6.1, with no zero-point terms. A learned potential proposed the structures, r²SCAN+rVV10 converged them, and any other method is a single point on those. Where 17 saddles from the same search were set against experiments, mostly for small molecules on silicon and metals, r²SCAN+rVV10's energy from the gas was off by 0.38 eV on average (70% of their mean size), and too low in 16. Against seven measured activation energies of eliminations from silanes, halodisilanes and germanes in the gas, r²SCAN+rVV10 with zero-point terms was off by 0.18 eV on average (8%), and missed our mark on the changes between like reactions (0.28 eV off, or about 100% of their mean size). On those molecules ωB97M-V (7%) and CCSD(T) (5%) met our marks. The highest step of one atom's removal didn't predict the measured activation energies of eight whole etches of Si and SiO₂, and missed our mark. Three of those, all by halogens or their atoms, had a stage for which no path to a stable product was found, and the other five were off by 0.8 eV on average (about 80%). These checks, and any counts of repeated searches, are from calculations in our DFT code, another code. The quickest 26 of 28 steps that were searched afresh in both codes had the same sort of outcome, though in one a search found only a part of the path. Their r²SCAN+rVV10 barriers and other energies differed by a mean 0.018 eV (under 2%), and by at most 0.05 eV but for two reaction energies (0.13 and 0.28 eV), whose searches probably found different products. The other 2 weren't compared. RPBE has no dispersion term, so can put a state that dispersion binds, as it does a large adsorbed molecule, far too high. The methods' agreement is therefore also counted without it. A value “on a cluster” is a hybrid's on the slab, corrected to the named method on a cluster that is cut from it, and so isn't independent of that hybrid's."], "members": [{"member": "Ge(100)-(2×1), with one Cl on each dimer atom; site 1; (*Ge)₂(*GeCl)GeCl; bond to Cl", "note": "Its own record lists a doubt.", "r²SCAN+rVV10": 0.84, "CCSD(T) on a cluster": 0.72, "HSE06-D3(BJ)": 0.83, "rev-vdW-DF2": 0.79, "RPBE": 1.1, "ωB97M-V on a cluster": 0.8}, {"member": "Ge(111), with one Cl on each top Ge atom; site 1; (*Ge)₃GeCl; bond to Cl", "r²SCAN+rVV10": 1.11, "CCSD(T) on a cluster": 1.28, "HSE06-D3(BJ)": 1.23, "rev-vdW-DF2": 0.99, "RPBE": 1.99, "ωB97M-V on a cluster": 1.2}, {"member": "Si(100)-(2×1), with one Cl on each dimer atom; site 1; (*Si)₂(*SiCl)SiCl; bond to Cl", "r²SCAN+rVV10": 0.58, "CCSD(T) on a cluster": 0.66, "HSE06-D3(BJ)": 0.64, "rev-vdW-DF2": 0.51, "RPBE": 1.44, "ωB97M-V on a cluster": 0.57}, {"member": "Si(111), with one Cl on each top Si atom; site 1; (*Si)₃SiCl; bond to Cl", "r²SCAN+rVV10": 1.7, "CCSD(T) on a cluster": 1.8, "HSE06-D3(BJ)": 1.76, "rev-vdW-DF2": 1.57, "RPBE": 2.6, "ωB97M-V on a cluster": 1.71}], "agreement": {"margin": 0.03, "all methods but CCSD(T) on a cluster and RPBE and ωB97M-V on a cluster": {"on_each_member's_sign": {"agree": 4, "disagree": 0}, "on_each_pair's_order": {"agree": 6, "disagree": 0}}, "all methods": {"on_each_member's_sign": {"agree": 4, "disagree": 0}, "on_each_pair's_order": {"agree": 5, "disagree": 1}}, "HSE06-D3(BJ) against r²SCAN+rVV10": {"on_each_member's_sign": {"agree": 4, "disagree": 0}, "on_each_pair's_order": {"agree": 6, "disagree": 0}, "mean_difference": 0.0575, "mean_absolute_difference_as_percent_of_the_mean_size": 5.9, "mean_absolute_difference_in_changes_between_members_as_percent_of_their_mean_size": 10.7}, "rev-vdW-DF2 against r²SCAN+rVV10": {"on_each_member's_sign": {"agree": 4, "disagree": 0}, "on_each_pair's_order": {"agree": 6, "disagree": 0}, "mean_difference": -0.0925, "mean_absolute_difference_as_percent_of_the_mean_size": 8.7, "mean_absolute_difference_in_changes_between_members_as_percent_of_their_mean_size": 8.0}, "CCSD(T) on a cluster against r²SCAN+rVV10": {"on_each_member's_sign": {"agree": 4, "disagree": 0}, "on_each_pair's_order": {"agree": 6, "disagree": 0}, "mean_difference": 0.0575, "mean_absolute_difference_as_percent_of_the_mean_size": 11.1, "mean_absolute_difference_in_changes_between_members_as_percent_of_their_mean_size": 24.5}, "RPBE against r²SCAN+rVV10": {"on_each_member's_sign": {"agree": 4, "disagree": 0}, "on_each_pair's_order": {"agree": 5, "disagree": 1}, "mean_difference": 0.725, "mean_absolute_difference_as_percent_of_the_mean_size": 68.6, "mean_absolute_difference_in_changes_between_members_as_percent_of_their_mean_size": 53.4}, "ωB97M-V on a cluster against r²SCAN+rVV10": {"on_each_member's_sign": {"agree": 4, "disagree": 0}, "on_each_pair's_order": {"agree": 6, "disagree": 0}, "mean_difference": 0.0125, "mean_absolute_difference_as_percent_of_the_mean_size": 3.5, "mean_absolute_difference_in_changes_between_members_as_percent_of_their_mean_size": 11.3}}}, {"quantity": "the saddle's energy from the gas, in eV", "methods_and_checks": ["Plane-wave PAW DFT on slabs in VASP 6.6.1, with no zero-point terms. A learned potential proposed the structures, r²SCAN+rVV10 converged them, and any other method is a single point on those. Where 17 saddles from the same search were set against experiments, mostly for small molecules on silicon and metals, r²SCAN+rVV10's energy from the gas was off by 0.38 eV on average (70% of their mean size), and too low in 16. Against seven measured activation energies of eliminations from silanes, halodisilanes and germanes in the gas, r²SCAN+rVV10 with zero-point terms was off by 0.18 eV on average (8%), and missed our mark on the changes between like reactions (0.28 eV off, or about 100% of their mean size). On those molecules ωB97M-V (7%) and CCSD(T) (5%) met our marks. The highest step of one atom's removal didn't predict the measured activation energies of eight whole etches of Si and SiO₂, and missed our mark. Three of those, all by halogens or their atoms, had a stage for which no path to a stable product was found, and the other five were off by 0.8 eV on average (about 80%). These checks, and any counts of repeated searches, are from calculations in our DFT code, another code. The quickest 26 of 28 steps that were searched afresh in both codes had the same sort of outcome, though in one a search found only a part of the path. Their r²SCAN+rVV10 barriers and other energies differed by a mean 0.018 eV (under 2%), and by at most 0.05 eV but for two reaction energies (0.13 and 0.28 eV), whose searches probably found different products. The other 2 weren't compared. RPBE has no dispersion term, so can put a state that dispersion binds, as it does a large adsorbed molecule, far too high. The methods' agreement is therefore also counted without it. A value “on a cluster” is a hybrid's on the slab, corrected to the named method on a cluster that is cut from it, and so isn't independent of that hybrid's."], "members": [{"member": "Ge(100)-(2×1), with one Cl on each dimer atom; site 1; (*Ge)₂(*GeCl)GeCl; bond to Cl", "note": "Its own record lists a doubt. Its saddle is very loose, or another motion's.", "r²SCAN+rVV10": 0.3, "CCSD(T) on a cluster": 0.36, "HSE06-D3(BJ)": 0.41, "rev-vdW-DF2": 0.32, "RPBE": 1.1, "ωB97M-V on a cluster": 0.4}, {"member": "Ge(111), with one Cl on each top Ge atom; site 1; (*Ge)₃GeCl; bond to Cl", "r²SCAN+rVV10": 0.89, "CCSD(T) on a cluster": 1.09, "HSE06-D3(BJ)": 1.04, "rev-vdW-DF2": 0.81, "RPBE": 1.99, "ωB97M-V on a cluster": 1.01}, {"member": "Si(100)-(2×1), with one Cl on each dimer atom; site 1; (*Si)₂(*SiCl)SiCl; bond to Cl", "r²SCAN+rVV10": 0.38, "CCSD(T) on a cluster": 0.49, "HSE06-D3(BJ)": 0.46, "rev-vdW-DF2": 0.32, "RPBE": 1.44, "ωB97M-V on a cluster": 0.4}, {"member": "Si(111), with one Cl on each top Si atom; site 1; (*Si)₃SiCl; bond to Cl", "r²SCAN+rVV10": 1.48, "CCSD(T) on a cluster": 1.61, "HSE06-D3(BJ)": 1.58, "rev-vdW-DF2": 1.38, "RPBE": 2.6, "ωB97M-V on a cluster": 1.53}], "agreement": {"margin": 0.03, "all methods but CCSD(T) on a cluster and RPBE and ωB97M-V on a cluster": {"on_each_member's_sign": {"agree": 4, "disagree": 0}, "on_each_pair's_order": {"agree": 5, "disagree": 0, "too_close_to_tell": 1}}, "all methods": {"on_each_member's_sign": {"agree": 4, "disagree": 0}, "on_each_pair's_order": {"agree": 5, "disagree": 0, "too_close_to_tell": 1}}, "HSE06-D3(BJ) against r²SCAN+rVV10": {"on_each_member's_sign": {"agree": 4, "disagree": 0}, "on_each_pair's_order": {"agree": 6, "disagree": 0}, "mean_difference": 0.11, "mean_absolute_difference_as_percent_of_the_mean_size": 14.4, "mean_absolute_difference_in_changes_between_members_as_percent_of_their_mean_size": 5.4}, "rev-vdW-DF2 against r²SCAN+rVV10": {"on_each_member's_sign": {"agree": 4, "disagree": 0}, "on_each_pair's_order": {"agree": 5, "disagree": 0, "too_close_to_tell": 1}, "mean_difference": -0.055, "mean_absolute_difference_as_percent_of_the_mean_size": 8.5, "mean_absolute_difference_in_changes_between_members_as_percent_of_their_mean_size": 9.4}, "CCSD(T) on a cluster against r²SCAN+rVV10": {"on_each_member's_sign": {"agree": 4, "disagree": 0}, "on_each_pair's_order": {"agree": 6, "disagree": 0}, "mean_difference": 0.125, "mean_absolute_difference_as_percent_of_the_mean_size": 16.4, "mean_absolute_difference_in_changes_between_members_as_percent_of_their_mean_size": 10.9}, "RPBE against r²SCAN+rVV10": {"on_each_member's_sign": {"agree": 4, "disagree": 0}, "on_each_pair's_order": {"agree": 6, "disagree": 0}, "mean_difference": 1.02, "mean_absolute_difference_as_percent_of_the_mean_size": 133.8, "mean_absolute_difference_in_changes_between_members_as_percent_of_their_mean_size": 24.7}, "ωB97M-V on a cluster against r²SCAN+rVV10": {"on_each_member's_sign": {"agree": 4, "disagree": 0}, "on_each_pair's_order": {"agree": 5, "disagree": 0, "too_close_to_tell": 1}, "mean_difference": 0.0725, "mean_absolute_difference_as_percent_of_the_mean_size": 9.5, "mean_absolute_difference_in_changes_between_members_as_percent_of_their_mean_size": 8.6}}}, {"quantity": "the adsorption energy, in eV", "methods_and_checks": ["Plane-wave PAW DFT on slabs in VASP 6.6.1, with no zero-point terms. A learned potential proposed the structures, r²SCAN+rVV10 converged them, and any other method is a single point on those. Where 17 saddles from the same search were set against experiments, mostly for small molecules on silicon and metals, r²SCAN+rVV10's energy from the gas was off by 0.38 eV on average (70% of their mean size), and too low in 16. Against seven measured activation energies of eliminations from silanes, halodisilanes and germanes in the gas, r²SCAN+rVV10 with zero-point terms was off by 0.18 eV on average (8%), and missed our mark on the changes between like reactions (0.28 eV off, or about 100% of their mean size). On those molecules ωB97M-V (7%) and CCSD(T) (5%) met our marks. The highest step of one atom's removal didn't predict the measured activation energies of eight whole etches of Si and SiO₂, and missed our mark. Three of those, all by halogens or their atoms, had a stage for which no path to a stable product was found, and the other five were off by 0.8 eV on average (about 80%). These checks, and any counts of repeated searches, are from calculations in our DFT code, another code. The quickest 26 of 28 steps that were searched afresh in both codes had the same sort of outcome, though in one a search found only a part of the path. Their r²SCAN+rVV10 barriers and other energies differed by a mean 0.018 eV (under 2%), and by at most 0.05 eV but for two reaction energies (0.13 and 0.28 eV), whose searches probably found different products. The other 2 weren't compared. RPBE has no dispersion term, so can put a state that dispersion binds, as it does a large adsorbed molecule, far too high. The methods' agreement is therefore also counted without it. A value “on a cluster” is a hybrid's on the slab, corrected to the named method on a cluster that is cut from it, and so isn't independent of that hybrid's."], "members": [{"member": "Ge(100)-(2×1), with one Cl on each dimer atom; site 1; (*Ge)₂(*GeCl)GeCl; bond to Cl", "note": "Its own record lists a doubt.", "r²SCAN+rVV10": -0.4, "CCSD(T) on a cluster": -0.3, "HSE06-D3(BJ)": -0.3, "rev-vdW-DF2": -0.37, "RPBE": 0.39, "ωB97M-V on a cluster": -0.33}, {"member": "Ge(111), with one Cl on each top Ge atom; site 1; (*Ge)₃GeCl; bond to Cl", "r²SCAN+rVV10": -0.22, "CCSD(T) on a cluster": -0.19, "HSE06-D3(BJ)": -0.19, "rev-vdW-DF2": -0.18, "RPBE": 0.11, "ωB97M-V on a cluster": -0.19}, {"member": "Si(100)-(2×1), with one Cl on each dimer atom; site 1; (*Si)₂(*SiCl)SiCl; bond to Cl", "r²SCAN+rVV10": -0.2, "CCSD(T) on a cluster": -0.17, "HSE06-D3(BJ)": -0.18, "rev-vdW-DF2": -0.18, "RPBE": 0.07, "ωB97M-V on a cluster": -0.17}, {"member": "Si(111), with one Cl on each top Si atom; site 1; (*Si)₃SiCl; bond to Cl", "r²SCAN+rVV10": -0.22, "CCSD(T) on a cluster": -0.18, "HSE06-D3(BJ)": -0.19, "rev-vdW-DF2": -0.19, "RPBE": 0.09, "ωB97M-V on a cluster": -0.18}], "agreement": {"margin": 0.03, "all methods but CCSD(T) on a cluster and RPBE and ωB97M-V on a cluster": {"on_each_member's_sign": {"agree": 4, "disagree": 0}, "on_each_pair's_order": {"agree": 3, "disagree": 0, "too_close_to_tell": 3}}, "all methods": {"on_each_member's_sign": {"agree": 0, "disagree": 4}, "on_each_pair's_order": {"agree": 0, "disagree": 3, "too_close_to_tell": 3}}, "HSE06-D3(BJ) against r²SCAN+rVV10": {"on_each_member's_sign": {"agree": 4, "disagree": 0}, "on_each_pair's_order": {"agree": 3, "disagree": 0, "too_close_to_tell": 3}, "mean_difference": 0.045, "mean_absolute_difference_as_percent_of_the_mean_size": 17.3, "mean_absolute_difference_in_changes_between_members_as_percent_of_their_mean_size": 40.0}, "rev-vdW-DF2 against r²SCAN+rVV10": {"on_each_member's_sign": {"agree": 4, "disagree": 0}, "on_each_pair's_order": {"agree": 3, "disagree": 0, "too_close_to_tell": 3}, "mean_difference": 0.03, "mean_absolute_difference_as_percent_of_the_mean_size": 11.5, "mean_absolute_difference_in_changes_between_members_as_percent_of_their_mean_size": 10.0}, "CCSD(T) on a cluster against r²SCAN+rVV10": {"on_each_member's_sign": {"agree": 4, "disagree": 0}, "on_each_pair's_order": {"agree": 3, "disagree": 0, "too_close_to_tell": 3}, "mean_difference": 0.05, "mean_absolute_difference_as_percent_of_the_mean_size": 19.2, "mean_absolute_difference_in_changes_between_members_as_percent_of_their_mean_size": 36.7}, "RPBE against r²SCAN+rVV10": {"on_each_member's_sign": {"agree": 0, "disagree": 4}, "on_each_pair's_order": {"agree": 0, "disagree": 3, "too_close_to_tell": 3}, "mean_difference": 0.425, "mean_absolute_difference_as_percent_of_the_mean_size": 163.5, "mean_absolute_difference_in_changes_between_members_as_percent_of_their_mean_size": 263.3}, "ωB97M-V on a cluster against r²SCAN+rVV10": {"on_each_member's_sign": {"agree": 4, "disagree": 0}, "on_each_pair's_order": {"agree": 3, "disagree": 0, "too_close_to_tell": 3}, "mean_difference": 0.0425, "mean_absolute_difference_as_percent_of_the_mean_size": 16.3, "mean_absolute_difference_in_changes_between_members_as_percent_of_their_mean_size": 21.7}}}, {"quantity": "the reaction energy, in eV", "methods_and_checks": ["Plane-wave PAW DFT on slabs in VASP 6.6.1, with no zero-point terms. A learned potential proposed the structures, r²SCAN+rVV10 converged them, and any other method is a single point on those. Where 17 saddles from the same search were set against experiments, mostly for small molecules on silicon and metals, r²SCAN+rVV10's energy from the gas was off by 0.38 eV on average (70% of their mean size), and too low in 16. Against seven measured activation energies of eliminations from silanes, halodisilanes and germanes in the gas, r²SCAN+rVV10 with zero-point terms was off by 0.18 eV on average (8%), and missed our mark on the changes between like reactions (0.28 eV off, or about 100% of their mean size). On those molecules ωB97M-V (7%) and CCSD(T) (5%) met our marks. The highest step of one atom's removal didn't predict the measured activation energies of eight whole etches of Si and SiO₂, and missed our mark. Three of those, all by halogens or their atoms, had a stage for which no path to a stable product was found, and the other five were off by 0.8 eV on average (about 80%). These checks, and any counts of repeated searches, are from calculations in our DFT code, another code. The quickest 26 of 28 steps that were searched afresh in both codes had the same sort of outcome, though in one a search found only a part of the path. Their r²SCAN+rVV10 barriers and other energies differed by a mean 0.018 eV (under 2%), and by at most 0.05 eV but for two reaction energies (0.13 and 0.28 eV), whose searches probably found different products. The other 2 weren't compared. RPBE has no dispersion term, so can put a state that dispersion binds, as it does a large adsorbed molecule, far too high. The methods' agreement is therefore also counted without it. A value “on a cluster” is a hybrid's on the slab, corrected to the named method on a cluster that is cut from it, and so isn't independent of that hybrid's."], "members": [{"member": "Ge(100)-(2×1), with one Cl on each dimer atom; site 1; (*Ge)₂(*GeCl)GeCl; bond to Cl", "note": "Its own record lists a doubt.", "r²SCAN+rVV10": 0.44, "CCSD(T) on a cluster": 0.41, "HSE06-D3(BJ)": 0.53, "rev-vdW-DF2": 0.42, "RPBE": 0.57, "ωB97M-V on a cluster": 0.47}, {"member": "Ge(111), with one Cl on each top Ge atom; site 1; (*Ge)₃GeCl; bond to Cl", "r²SCAN+rVV10": 0.43, "CCSD(T) on a cluster": 0.4, "HSE06-D3(BJ)": 0.51, "rev-vdW-DF2": 0.42, "RPBE": 0.59, "ωB97M-V on a cluster": 0.45}, {"member": "Si(100)-(2×1), with one Cl on each dimer atom; site 1; (*Si)₂(*SiCl)SiCl; bond to Cl", "r²SCAN+rVV10": 0.04, "CCSD(T) on a cluster": 0.03, "HSE06-D3(BJ)": 0.14, "rev-vdW-DF2": 0.05, "RPBE": 0.2, "ωB97M-V on a cluster": 0.07}, {"member": "Si(111), with one Cl on each top Si atom; site 1; (*Si)₃SiCl; bond to Cl", "r²SCAN+rVV10": 0.04, "CCSD(T) on a cluster": 0.03, "HSE06-D3(BJ)": 0.13, "rev-vdW-DF2": 0.04, "RPBE": 0.2, "ωB97M-V on a cluster": 0.07}], "agreement": {"margin": 0.03, "all methods but CCSD(T) on a cluster and RPBE and ωB97M-V on a cluster": {"on_each_member's_sign": {"agree": 4, "disagree": 0}, "on_each_pair's_order": {"agree": 4, "disagree": 0, "too_close_to_tell": 2}}, "all methods": {"on_each_member's_sign": {"agree": 2, "disagree": 0, "too_close_to_tell": 2}, "on_each_pair's_order": {"agree": 4, "disagree": 0, "too_close_to_tell": 2}}, "HSE06-D3(BJ) against r²SCAN+rVV10": {"on_each_member's_sign": {"agree": 4, "disagree": 0}, "on_each_pair's_order": {"agree": 4, "disagree": 0, "too_close_to_tell": 2}, "mean_difference": 0.09, "mean_absolute_difference_as_percent_of_the_mean_size": 37.9, "mean_absolute_difference_in_changes_between_members_as_percent_of_their_mean_size": 3.8}, "rev-vdW-DF2 against r²SCAN+rVV10": {"on_each_member's_sign": {"agree": 4, "disagree": 0}, "on_each_pair's_order": {"agree": 4, "disagree": 0, "too_close_to_tell": 2}, "mean_difference": -0.005, "mean_absolute_difference_as_percent_of_the_mean_size": 4.2, "mean_absolute_difference_in_changes_between_members_as_percent_of_their_mean_size": 6.3}, "CCSD(T) on a cluster against r²SCAN+rVV10": {"on_each_member's_sign": {"agree": 2, "disagree": 0, "too_close_to_tell": 2}, "on_each_pair's_order": {"agree": 4, "disagree": 0, "too_close_to_tell": 2}, "mean_difference": -0.02, "mean_absolute_difference_as_percent_of_the_mean_size": 8.4, "mean_absolute_difference_in_changes_between_members_as_percent_of_their_mean_size": 5.0}, "RPBE against r²SCAN+rVV10": {"on_each_member's_sign": {"agree": 4, "disagree": 0}, "on_each_pair's_order": {"agree": 4, "disagree": 0, "too_close_to_tell": 2}, "mean_difference": 0.152, "mean_absolute_difference_as_percent_of_the_mean_size": 64.2, "mean_absolute_difference_in_changes_between_members_as_percent_of_their_mean_size": 5.7}, "ωB97M-V on a cluster against r²SCAN+rVV10": {"on_each_member's_sign": {"agree": 4, "disagree": 0}, "on_each_pair's_order": {"agree": 4, "disagree": 0, "too_close_to_tell": 2}, "mean_difference": 0.0275, "mean_absolute_difference_as_percent_of_the_mean_size": 11.6, "mean_absolute_difference_in_changes_between_members_as_percent_of_their_mean_size": 1.9}}}]}